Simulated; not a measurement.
{"formula": "MnCo5Al6", "space_group": "Cmmm", "property": "surface energy and work function", "of": {"face": "(0 1 0)", "termination": "Co2Al2, with MnCoAl2 at 2.02 Å beneath it as cut"}, "method": {"name": "r²SCAN on a slab", "program": "dft", "known_error": "In our r²SCAN tests on four faces of Fe and Ni, work functions were 0.25 to 1.0 eV too low, and Fe's mean surface energy matched measurement; other magnets' are untested."}, "notes": ["The slab was started in the crystal's magnetic order, and no other was tried at the face.", "The surface stress is rough: in our test on one face of a metal, it went from 0.8 to 1.9 N/m with the mesh and the thickness.", "The moments are sizes, for each element's outermost atoms, however deep those lie. Each is within a sphere whose radius is about 0.4 of its atom's shortest bond, so a change in that bond at the face changes the value by that alone.", "The cut breaks 34.1 Co–Al (2.42 to 2.50 Å), 17.1 Al–Al (2.76 Å) and 17.1 Co–Co (2.85 to 2.91 Å) bonds per nm², for the two new faces together.", "The slab is bare and stoichiometric. A learned potential (PET-OMat) chose its cut and starting positions, from which r²SCAN relaxed it. A reconstruction may have been missed, and no other thickness was tried.", "The remaining notes are on the crystal's structure and ground state.", "r²SCAN puts the magnetic metals Cr, Fe and Co too low in energy beside many of their compounds, so one that has been made can seem unstable, most of all where that element is among its competing phases.", "r²SCAN can give a metal moments that are too large, or that the real one lacks, and can choose the wrong order."], "structure": {"cell": {"a": 4.011, "b": 12.053, "c": 5.843}, "sites": [["Mn", "2a", 0, 0, 0], ["Co", "2d", 0, 0, 0.5], ["Co", "4i", 0, 0.3372, 0], ["Co", "4j", 0, 0.334, 0.5], ["Al", "4l", 0, 0.5, 0.2656], ["Al", "8n", 0, 0.1712, 0.2563]], "relaxed_in": "r²SCAN", "starting_structure": "a calculated one from the Alexandria database", "slab": {"atoms": 24, "thickness_A": 12.1, "surface_cell": {"a": 4.01, "b": 5.84, "gamma": 90.0}}}, "values": {"surface_energy_J_per_m2": 2.12, "work_function_eV": 4.71, "tensile_surface_stress_averaged_over_directions_N_per_m": 2.3, "outer_atoms_move_out_from_slab_middle_A": {"Co": {"least": -0.11, "greatest": 0.0}, "Al": 0.1}, "moment_within_spheres_of_topmost_atoms_μB": {"Co": 1.25, "Mn": 3.27}, "their_moment_within_spheres_in_the_crystal_μB": {"Co": {"least": 0.2, "greatest": 0.81}, "Mn": 3.14}}, "ground_state": {"method": "r²SCAN", "program": "dft", "energy_above_hull_meV_per_atom": 32, "magnetic_order": "ferrimagnetic"}, "run_times": {"this_property": ["The learned potential PET-OMat, first guess at the structure, which DFT may not use (12 atoms): 11 s on 4 vCPUs (AMD EPYC).", "The learned potential PET-OMat, screening and relaxations of candidate slabs, 4 runs: from 33 s (at most 96 atoms, 1 face) to 2.4 min (at most 96 atoms, 13 faces) on 16 vCPUs (AMD EPYC), summing to 5.0 min.", "r²SCAN relaxation in a fixed cell, 4 runs (spin-polarised, cell with vacuum): from 44 s (24 atoms, 63 k-points, 5 steps) to 2.1 min (72 atoms, 21 k-points, 6 steps) on 16 vCPUs (AMD EPYC), summing to 5.6 min.", "r²SCAN single point, 8 runs (spin-polarised): from 35 s (12 atoms, 2,352 k-points) to 3.1 min (72 atoms, 50 k-points, cell with vacuum) on 16 vCPUs (AMD EPYC), summing to 12 min.", "Together these used 6.0 vCPU-hours.", "These runs were for 4 cuts of its faces together."]}}